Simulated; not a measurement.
{"formula": "C13H8AgF3N2O3S2", "space_group": "P-1", "property": "point defect", "of": {"defect": "F vacancy", "site": ["F", "2i", 0.4863, 0.7522, 0.9232]}, "method": {"name": "HSE06 supercell at one k-point, with the atoms held where r²SCAN+rVV10 left them after a search in PBEsol, and corrected for its size", "program": "VASP 6.6.1, with our DFT code for the band gap and the permittivities, and pydefect 0.10.1 for the correction", "known_error": "Seven anion vacancies' levels were 0.5 eV from measured ones on average."}, "notes": ["The remaining notes are on the crystal's structure and ground state.", "r²SCAN+rVV10 puts Cu's and Ag's filled d levels too high, so such a compound's gap is typically 0.6 to 1.1 eV too narrow, and can close."], "caution": "Some of these results are doubtful; see the notes after them.", "values": {"stable_charges": null, "transition_levels": null}, "structure": {"cell": {"a": 7.96, "b": 9.724, "c": 10.218, "alpha": 110.65, "beta": 100.42, "gamma": 97.08}, "sites": [["Ag", "2i", 0.2142, 0.3489, 0.3733], ["C", "2i", 0.0125, 0.9818, 0.1951], ["C", "2i", 0.0036, 0.7646, 0.3216], ["C", "2i", 0.1, 0.1565, 0.8742], ["C", "2i", 0.1054, 0.2633, 0.811], ["C", "2i", 0.1227, 0.0123, 0.3291], ["C", "2i", 0.1188, 0.9028, 0.3901], ["C", "2i", 0.2488, 0.5283, 0.1767], ["C", "2i", 0.3257, 0.6336, 0.1313], ["C", "2i", 0.3305, 0.1374, 0.5305], ["C", "2i", 0.3881, 0.7998, 0.833], ["C", "2i", 0.4377, 0.6383, 0.4013], ["C", "2i", 0.4667, 0.7437, 0.2255], ["C", "2i", 0.474, 0.2534, 0.6361], ["O", "2i", 0.1065, 0.6209, 0.8111], ["O", "2i", 0.113, 0.7081, 0.6149], ["O", "2i", 0.2898, 0.5266, 0.6436], ["N", "2i", 0.2407, 0.1446, 0.4125], ["N", "2i", 0.3042, 0.5306, 0.3096], ["H", "2i", 0.0147, 0.0667, 0.149], ["H", "2i", -0.0004, 0.682, 0.37], ["H", "2i", 0.1371, 0.4414, 0.1077], ["H", "2i", 0.187, 0.1818, 0.9781], ["H", "2i", 0.1964, 0.3701, 0.8654], ["H", "2i", 0.2735, 0.6295, 0.0243], ["H", "2i", 0.4743, 0.639, 0.5091], ["H", "2i", 0.4694, 0.1739, 0.8081], ["S", "2i", 0.2033, 0.6463, 0.7115], ["S", "2i", 0.2726, 0.9706, 0.5525], ["F", "2i", 0.3308, 0.9179, 0.9122], ["F", "2i", 0.4863, 0.7522, 0.9232], ["F", "2i", 0.4915, 0.8459, 0.7605]], "relaxed_in": "r²SCAN+rVV10", "starting_structure": "a measured one from the Crystallography Open Database"}, "ground_state": {"method": "r²SCAN+rVV10", "program": "our DFT code", "energy_above_hull_meV_per_atom": 294, "magnetic_order": "none"}, "notes_on_the_results": {"notes": ["Charges from +3 to −1 were calculated, in a supercell of 128 atoms whose images lie 11.4 Å apart. There, at one mean-value k-point, away from Γ, VASP relaxed eleven defect structures with PBEsol, and then, with r²SCAN+rVV10, the best at each charge that the defect held. A relaxation stops, often at its first step in the second functional, once it is predicted to gain under 4 meV more in the first or 8 meV in the second, and that gain is counted. One that runs out of steps may have up to 50 meV left. The size correction (after Kumagai and Oba) uses a static permittivity of 3.4 to 4.6 by axis. Of three sites it is on the one that is lowest at a charge of +1, by 0.07 and 0.13 eV in PBEsol. Its other charges were started only there, and on another site its levels may differ.", "The defect's levels aren't settled, since at a charge of +2 a run didn't finish or didn't settle. The study goes on without counting those runs of the defect, so none of the numbers below is settled. That leaves no calculated state at a charge of +2, though one there may be stable. It may lie far lower, so any formation energy below may be far too high, and any charge beyond those that were calculated is a guess.", "VASP then ran HSE06 on three of the defect's structures and on the perfect cell, with the atoms held. Those are the states that were stable in r²SCAN or might become so, and the hybrid hasn't tested any other charge. The valence-band top is the perfect cell's highest level, moved by r²SCAN's step from its k-point to the true top, and the gap of 3.4 eV is HSE06's by our DFT code.", "As the Fermi level rises through the gap, the defect's charge goes from 0 to −1. (0/−1) lies 2.98 eV above the valence-band top and 0.43 eV below the conduction-band bottom.", "Counting from the valence-band top, the study from r²SCAN+rVV10's energies, in the same gap, has (0/−1) at 2.87 eV.", "At a charge of 0, with one unpaired electron and 67% of the atoms' spin on one C, its nearest C (at first 1.34 Å away) moves by under 0.05 Å on average. At a charge of −1, its nearest C (at first 1.34 Å away) moves about 0.3 Å inwards.", "At a charge of +1, HSE06 leaves a force of 1.0 eV/Å, net of any in the perfect cell, on an atom of a localised state that misses being stable by 0.09 eV, so that state might gain up to some tenths of an eV by relaxing.", "At a charge of +2 at least one starting structure didn't settle, or rearranged the whole cell, and is left out.", "The remaining notes are on the crystal's structure and ground state.", "Its volume ends 6% smaller than in the measured structure from which it began. The calculation leaves out thermal and zero-point expansion."]}, "run_times": {"this_property": ["Our DFT code, r²SCAN single point, 2 runs (64 atoms): 12 s (18 k-points) and 35 s (80 k-points) on 16 vCPUs (AMD EPYC).", "Our DFT code, r²SCAN single point with band energies, 3 runs (64 atoms): from 25 s (36 k-points, bands at 4 k-points) to 35 s (18 k-points, bands at 65 k-points) on 16 vCPUs, summing to 86 s.", "Our DFT code, HSE06 single point with band energies (64 atoms, 12 k-points, bands at 2 k-points): 6.7 min on 32 vCPUs (Intel Xeon).", "Our DFT code, r²SCAN DFPT Γ-point phonons, permittivity and Born charges with their ground state (64 atoms, 36 k-points, further k-points of its own for the field's response): 3.7 min on 16 vCPUs (AMD EPYC).", "pydefect, finite-size charge corrections, 11 runs: 2 to 4 s each on 4 vCPUs, summing to 28 s.", "Its runs, timed or not, include those on the perfect crystal, and the semilocal search for the defect's structures."]}}